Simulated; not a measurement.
{"formula": "Cu5Au2Zn", "space_group": "I4/mmm", "property": "plasma frequency and Fermi velocity", "method": {"name": "r²SCAN", "program": "The DFT code and BoltzTraP2 26.3.1", "known_error": "In our tests on 28 metals, its plasma frequencies missed the measured ones by 13% in the median and were mostly too high, most of all in the magnets Fe and FeSn, at 1.7 and 2.6 times the measured."}, "notes": ["BoltzTraP2 interpolated the bands from 444 irreducible k-points. The sums over the Fermi surface are at 300 K, without spin–orbit coupling. The plasma frequency is Drude's, unscreened. All electrons are taken to have one mean free path λ, which isn't calculated. Correlations that make electrons heavier are left out."], "caution": "The crystal's structure or ground state is in some doubt; see the notes after the results.", "structure": {"cell": {"a": 4.265, "c": 11.632}, "sites": [["Cu", "2a", 0, 0, 0], ["Cu", "8g", 0, 0.5, 0.1126], ["Au", "4e", 0, 0, 0.2489], ["Zn", "2b", 0, 0, 0.5]], "relaxed_in": "r²SCAN", "starting_structure": "a calculated one from the Alexandria database"}, "values": {"plasma_frequency_eV": 8.1, "rms_fermi_velocity_1e5_m_per_s": 10.9, "resistivity_times_mean_free_path_1e-16_ohm_m2": 8.32, "lowest_plasma_frequency_eV": 7.61, "highest_plasma_frequency_eV": 8.33, "resistivity_times_mean_free_path_along_best_axis_1e-16_ohm_m2": 7.82, "resistivity_times_mean_free_path_along_worst_axis_1e-16_ohm_m2": 9.52}, "ground_state": {"method": "r²SCAN", "program": "dft", "energy_above_hull_meV_per_atom": 35, "magnetic_order": "none"}, "notes_on_the_results": {"notes": ["The plasma frequency is 8.33 eV in the ab plane and 7.61 along c, with a root mean square of 8.10. On their own k-mesh, these sums have 0.28 states per eV and atom at the Fermi level.", "The resistivity times λ is 7.82 × 10⁻¹⁶ Ω m² in the ab plane and 9.52 along c, with a harmonic mean of 8.32.", "The remaining notes are on the crystal's structure and ground state.", "The crystal's relaxation moved far from the starting structure."]}, "run_times": {"this_property": ["r²SCAN single point with band energies, 2 runs (8 atoms, 400 k-points): 19 s (bands at 87 k-points) and 43 s (bands at 180 k-points) on 4 vCPUs (Intel Xeon).", "r²SCAN single point with band energies, 3 runs (8 atoms, 400 k-points): from 17 s (bands at 444 k-points) to 24 s (bands at 320 k-points) on 16 vCPUs (Intel Xeon), summing to 60 s.", "BoltzTraP2, band interpolation and Boltzmann transport, 3 runs (8 atoms, 6 bands): from 9 s (87 irreducible k-points) to 16 s (444 irreducible k-points) on 4 vCPUs (AMD EPYC), summing to 37 s.", "Together these used 23 vCPU-minutes."]}}